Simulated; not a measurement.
{"formula": "RbHgBeF6", "space_group": "C2", "property": "magnetic ground state among collinear orders", "method": {"name": "r²SCAN", "program": "dft", "known_error": "On insulators without a U in our tests, it told rightly whether a magnet has a net moment or is an antiferromagnet in 124 of 135, missed measured ordered moments by 0.4 μB on average, and gave an order to 9 of 22 that really have none. Its competing phases and elements may have used any of our builds. Put on one zero, their energies agreed within 0.13 meV per atom in nine of ten, but about one magnetic run in fifty ended in another state."}, "notes": ["The moments are spins alone, and a site's is that within a sphere whose radius is about 0.4 of its atom's shortest bond.", "A label such as F2 counts that element's sites, in the structure's order.", "The values with spin–orbit coupling rest on a further run, with no atom moved and the spins started along c. All the others leave it out."], "caution": "Some of these results are doubtful; see the notes after them.", "structure": {"cell": {"a": 5.389, "b": 9.197, "c": 5.885, "beta": 92.06}, "sites": [["Rb", "2a", 0, 0, 0], ["Hg", "2b", 0, 0.2916, 0.5], ["Be", "2b", 0, 0.6155, 0.5], ["F", "4c", 0.1822, 0.5164, 0.3772], ["F", "4c", 0.1612, 0.7127, 0.6672], ["F", "4c", 0.1703, 0.2895, 0.8064]], "relaxed_in": "r²SCAN", "starting_structure": "a calculated one from the Alexandria database"}, "values": {"magnetic_order": "antiferromagnetic", "kind_of_order_is_decided_in_this_method": true, "net_moment_μB_per_formula_unit": 0.0, "site_moments_μB": {"Hg": [0.3, -0.3], "F2": [0.11, -0.11], "F3": [0.17, -0.17]}, "with_spin_orbit": {"sizes_of_spin_moments_μB": {"Hg": 0.29, "F": {"from": 0.03, "to": 0.16}}}, "without_it_on_the_same_k_points": {"sizes_of_spin_moments_μB": {"Hg": 0.3, "F": {"from": 0.03, "to": 0.17}}}, "list_of_orders": [{"order": "the ground state's order (spins opposed in all of the Hg–Hg pairs at 5.33 Å and none at 5.89 Å)", "energy_meV_per_magnetic_atom": -1.6}, {"order": "spins opposed in all of the Hg–Hg pairs at 5.33 Å and all at 5.89 Å", "energy_meV_per_magnetic_atom": -1.4}, {"order": "spins opposed in half of the Hg–Hg pairs at 5.33 Å and none at 5.89 Å", "energy_meV_per_magnetic_atom": -0.5}, {"order": "spins opposed in half of the Hg–Hg pairs at 5.33 Å and all at 5.89 Å", "energy_meV_per_magnetic_atom": -0.3}, {"order": "parallel spins", "energy_meV_per_magnetic_atom": 0}]}, "ground_state": {"method": "r²SCAN", "program": "dft", "energy_above_hull_meV_per_atom": 49}, "notes_on_the_results": {"notes": ["By their coarse meshes of k-points, the list's energies can be several meV off.", "The crystal's relaxation moved far from the starting structure.", "Spins are opposed in all of the Hg–Hg pairs at 5.33 Å and in none at 5.39 Å. The spins form alternating (010) layers, 4.6 Å apart.", "This is the lowest state found from 11 collinear starts. The list's distances and energies, per Hg, are from rougher runs with fewer k-points, on the structure relaxed from parallel spins. With the full k-points, and relaxed only where that promised a gain, this state lies 1.6 meV per Hg below parallel spins. Relaxing this order promised next to no gain, so its structure is the one to which the parallel start relaxed. The list leaves out further states, from +0.2 up.", "Where a spin is spread over several atoms, as here, the gap in r²SCAN was typically about half of HSE06's in our tests."]}}